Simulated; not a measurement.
{"formula": "V6WRu5", "space_group": "Cmmm", "property": "plasma frequency and Fermi velocity", "method": {"name": "r²SCAN", "program": "The DFT code and BoltzTraP2 26.3.1", "known_error": "In our tests on 28 metals, its plasma frequencies missed the measured ones by 13% in the median and were mostly too high, most of all in the magnets Fe and FeSn, at 1.7 and 2.6 times the measured."}, "notes": ["BoltzTraP2 interpolated the bands from 10958 irreducible k-points. The sums over the Fermi surface are at 300 K, without spin–orbit coupling. The plasma frequency is Drude's, unscreened. All electrons are taken to have one mean free path λ, which isn't calculated. Correlations that make electrons heavier are left out.", "These are the figures of the magnetic order that is given, and can change much with that order.", "The remaining notes are on the crystal's structure and ground state.", "r²SCAN can give a metal moments that are too large, or that the real one lacks, and can choose the wrong order."], "structure": {"cell": {"a": 4.245, "b": 12.766, "c": 6.008}, "sites": [["V", "4k", 0, 0, 0.2494], ["V", "8n", 0, 0.3349, 0.2494], ["W", "2b", 0.5, 0, 0], ["Ru", "2c", 0.5, 0, 0.5], ["Ru", "4i", 0, 0.1696, 0], ["Ru", "4j", 0, 0.1677, 0.5]], "relaxed_in": "r²SCAN", "starting_structure": "a calculated one from the Alexandria database"}, "values": {"plasma_frequency_eV": 4.84, "rms_fermi_velocity_1e5_m_per_s": 3.7, "resistivity_times_mean_free_path_1e-16_ohm_m2": 8.61, "lowest_plasma_frequency_eV": 4.63, "highest_plasma_frequency_eV": 5.0, "resistivity_times_mean_free_path_along_best_axis_1e-16_ohm_m2": 8.03, "resistivity_times_mean_free_path_along_worst_axis_1e-16_ohm_m2": 9.53, "spin_polarisation_of_current_percent": 22}, "ground_state": {"method": "r²SCAN", "program": "dft", "energy_above_hull_meV_per_atom": 20, "magnetic_order": "ferromagnetic"}, "notes_on_the_results": {"notes": ["The plasma frequency is 5.00 eV along c, 4.87 along a and 4.63 along b, with a root mean square of 4.84.", "The resistivity times λ is 8.03 × 10⁻¹⁶ Ω m² along c, 8.41 along a and 9.53 along b, with a harmonic mean of 8.61.", "The mean plasma frequency is 3.78 eV for the majority spin and 3.01 eV for the minority spin, which add in squares. In these sums the two spins have 0.73 and 0.15 states per eV and atom, with root-mean-square velocities of 3.19 and 5.52 × 10⁵ m/s. With one relaxation time, the current's spin polarisation is 22%, in favour of the majority spin."]}, "run_times": {"this_property": ["r²SCAN single point with band energies, 47 runs (12 atoms, 540 k-points, spin-polarised): from 20 s (bands at 450 k-points) to 67 s (bands at 438 k-points) on 16 vCPUs (AMD EPYC), summing to 30 min.", "BoltzTraP2, band interpolation and Boltzmann transport, 4 runs (12 atoms, 23 bands): from 9 s (88 irreducible k-points) to 33 s (1,463 irreducible k-points) on 4 vCPUs (AMD EPYC), summing to 67 s.", "BoltzTraP2, band interpolation and Boltzmann transport, 2 runs (12 atoms, 23 bands): 69 s (4,048 irreducible k-points) and 7.7 min (10,958 irreducible k-points) on 32 vCPUs (AMD EPYC).", "Together these used 13 vCPU-hours."]}}